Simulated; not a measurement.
{"formula": "Dy3Ga5O12", "space_group": "Ia-3d", "property": "refractive index and optical absorption", "method": {"name": "r²SCAN by independent particles, moved to HSE06's gap, without excitons, local fields, phonons or spin–orbit coupling", "program": "our DFT code", "known_error": "We have no test with 4f electrons held in the core, and in our tests on 54 other crystals with direct gaps over 1.2 eV, it missed the refractive index measured below the gap by 3% on average."}, "notes": ["The 4f electrons of Dy are held in the core, so every transition from or to them is missing, and the real crystal can absorb light below these onsets.", "The remaining notes are on the crystal's structure and ground state.", "Dy is calculated as trivalent, with its 4f electrons held in the core, so their moment and levels are left out. Its PAW file is pslibrary's, regenerated with an added f projector that was set by agreement with VASP.", "The gap in r²SCAN is usually too narrow, but the 4f levels that are left out, above all Pr's and Tb's, can really lie inside a wide gap, and make the real one narrower still."], "values": {"refractive_index_at_long_wavelengths": 1.9, "electronic_permittivity": 3.59, "refractive_index_at_589_nm": 1.92, "abbe_number": 49, "onset_of_direct_absorption_at_1_per_μm_eV": 5.29, "onset_above_band_gap_eV": 0.0, "onset_of_direct_absorption_at_10_per_μm_eV": 6.09, "direct_absorption_at_589_nm_per_μm": 0, "efficiency_of_an_ideal_solar_cell_0.5_μm_thick_by_direct_absorption_percent": 0.0}, "structure": {"cell": {"a": 12.267}, "sites": [["Dy", "24c", 0.125, 0, 0.25], ["Ga", "16a", 0, 0, 0], ["Ga", "24d", 0.375, 0, 0.25], ["O", "96h", 0.0276, 0.0556, 0.6499]], "relaxed_in": "r²SCAN", "starting_structure": "a measured one from the Crystallography Open Database"}, "ground_state": {"method": "r²SCAN", "program": "our DFT code", "energy_above_hull_meV_per_atom": 0, "magnetic_order_without_4f_moments": "none"}, "notes_on_the_results": {"notes": ["Every transition is moved up by 1.09 eV, which makes the least direct gap 5.29 eV, as in HSE06. That is also its band gap.", "The transition across r²SCAN's least direct gap, at Γ, is allowed: its Kane energy 2|p|²/m is 7.11 eV, as a mean over polarisations. That is summed over the 6 transitions within about 0.03 eV of the lowest.", "Up to 12 eV, the mean ε₂, smoothed by 0.1 eV, has peaks of 5.3 at 9.0 eV and 5.5 at 10.8 eV.", "The onsets share the error of HSE06's gap. In our tests on crystals other than halides to which it gave 4 to 6 eV, HSE06 missed 14 measured band gaps by 0.4 eV on average, nearly always too narrow, and 28 edges of absorption by as much, either way."]}, "run_times": {"this_property": ["Our DFT code, HSE06 single point with band energies (80 atoms, 2×2×2 k-mesh, bands at 1 k-point): 3.1 min on 32 vCPUs (AMD EPYC).", "Our DFT code, r²SCAN single point with independent-particle optics (80 atoms, 3×3×3 k-mesh, 610 bands, k·p interpolation between the k-points): 2.9 min on 16 vCPUs (Intel Xeon).", "Our DFT code, r²SCAN single point with independent-particle optics (80 atoms, 3×3×3 k-mesh, 1 k-point for the optics, 187 empty bands): 55 s on 16 vCPUs (Intel Xeon).", "Together these used 2.7 vCPU-hours."]}}